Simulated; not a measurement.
{"formula": "YPO4", "space_group": "I4_1/amd", "property": "point defect", "of": {"defect": "interstitial H"}, "method": {"name": "HSE06 supercell at one k-point, with the atoms held where r²SCAN left them after a search in PBEsol, and corrected for its size", "program": "VASP 6.6.1, with our DFT code for the band gap and the permittivities, and pydefect 0.10.1 for the correction", "known_error": "Hydrogen's levels were 0.09 eV from measured ones on average in eight semiconductors, though in wide gaps it came out deep where a shallow state is also seen."}, "notes": ["Charges from +1 to −1 were calculated, in a supercell of 72 atoms whose images lie 9.8 Å apart. There, at one mean-value k-point, away from Γ, VASP relaxed ten defect structures with PBEsol, and then, with r²SCAN, the best at each charge that the defect held. A relaxation stops, often at its first step in the second functional, once it is predicted to gain under 4 meV more in the first or 8 meV in the second, and that gain is counted. One that runs out of steps may have up to 50 meV left. The size correction (after Kumagai and Oba) uses a static permittivity of 8.2 to 9.3 by axis.", "Only its likeliest places were calculated, so a lower one may have been missed. Only the nearest neighbours are listed, so longer bonds may be left out.", "The remaining notes are on the crystal's structure and ground state.", "The gap in r²SCAN is typically 20 to 30% too narrow, by our tests."], "caution": "Some of these results are doubtful; see the notes after them.", "structure": {"origin_choice": 2, "cell": {"a": 6.904, "c": 6.026}, "sites": [["Y", "4a", 0, 0.75, 0.125], ["P", "4b", 0, 0.25, 0.375], ["O", "16h", 0, 0.0754, 0.2157]], "relaxed_in": "r²SCAN", "starting_structure": "a measured one from the Crystallography Open Database"}, "values": {"host_band_gap_eV": 7.82, "stable_charges": [1, -1], "transition_levels": [{"charges": "+1/-1", "above_valence_band_eV": 4.86, "below_conduction_band_eV": 2.97}]}, "ground_state": {"method": "r²SCAN", "program": "our DFT code", "energy_above_hull_meV_per_atom": 0, "magnetic_order": "none"}, "notes_on_the_results": {"notes": ["VASP then ran HSE06 on three of the defect's structures and on the perfect cell, with the atoms held. Those are the states that were stable in r²SCAN or might become so, and the hybrid hasn't tested any other charge. The valence-band top is the perfect cell's highest level, moved by r²SCAN's step from its k-point to the true top, and the gap of 7.8 eV is HSE06's by our DFT code.", "As the Fermi level rises through the gap, the defect's charge goes from +1 to −1. (+1/−1) lies 4.86 eV above the valence-band top and 2.97 eV below the conduction-band bottom. It takes more than one electron at once (negative U), and there the charge 0 lies 0.78 eV higher.", "Counting from the valence-band top, the study from r²SCAN's energies, in the same gap, has (+1/−1) at 4.78 eV.", "At a charge of +1, it has 1 O at 1.03 Å. At a charge of −1, it has 2 Y at 2.06 Å and 4 O at 2.27 Å.", "HSE06 often makes so wide a gap too narrow, by a few tenths of an eV or, in the widest, by over 2 eV, so levels may lie further from one edge or both than is given, and one just inside the true gap may be missed.", "The remaining notes are on the crystal's structure and ground state.", "Learned potentials relaxed some other structures of this formula and put them higher, and DFT didn't calculate them, so one may still be lower."]}, "run_times": {"this_property": ["Our DFT code, r²SCAN single point (12 atoms, 4×4×4 k-mesh): 6 s on 4 vCPUs (AMD EPYC).", "Our DFT code, HSE06 single point with band energies (12 atoms, 32 k-points, bands at 3 k-points): 19 s on 16 vCPUs (AMD EPYC).", "Our DFT code, r²SCAN single point with band energies (12 atoms, 5×5×5 k-mesh, bands at 4 k-points): 7 s on 4 vCPUs (AMD EPYC).", "Our DFT code, r²SCAN DFPT Γ-point phonons, permittivity and Born charges with their ground state (12 atoms, 4×4×4 k-mesh, further k-points of its own for the field's response): 24 s on 16 vCPUs (Intel Xeon).", "pydefect, finite-size charge corrections, 12 runs: 2 to 3 s each on 4 vCPUs (AMD EPYC), summing to 33 s.", "Its runs, timed or not, include those on the perfect crystal, and the semilocal search for the defect's structures."]}}